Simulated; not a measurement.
{"formula": "SnTaO3", "space_group": "C2", "property": "band gap", "method": {"name": "HSE06, without phonons or spin–orbit coupling, but for the values that name the coupling", "program": "dft", "known_error": "In our tests on 31 oxides and halides of Zn, Cd, Ga, In, Ge, Sn or Sb, HSE06's gap was nearly always narrower than the measured one, by 0.55 eV on average."}, "notes": ["HSE06's band edges were sought on its k-mesh, at points where the ground state's bands lie at or near their edges, and where its own levels pointed to a narrower gap. So a place that symmetry doesn't fix is usually taken from those bands, and is only rough.", "The change that spin–orbit coupling makes to the gap is from HSE06 made self-consistent with it.", "Coordinates of k are in the reciprocal axes of the conventional cell."], "caution": "Some of these results are doubtful; see the notes after them.", "values": {"band_gap_eV": 0.06, "gap_type": "indirect", "valence_top_at": "near k = (0.05, 0, −0.46)", "conduction_bottom_at": "Γ", "least_direct_gap_eV": 0.11, "least_direct_gap_at": "Γ", "band_gap_with_spin_orbit_eV": 0.0}, "structure": {"cell": {"a": 5.303, "b": 9.185, "c": 7.049, "beta": 103.35}, "sites": [["Sn", "2a", 0, 0, 0], ["Sn", "2a", 0, 0.3326, 0], ["Ta", "2b", 0, 0.1632, 0.5], ["Ta", "2b", 0, 0.5016, 0.5], ["O", "4c", 0.0486, 0.3298, 0.3336], ["O", "4c", 0.1436, 0.0267, 0.3299], ["O", "4c", 0.1517, 0.6284, 0.3395]], "relaxed_in": "r²SCAN", "starting_structure": "a calculated one from the Alexandria database"}, "ground_state": {"method": "r²SCAN", "program": "dft", "energy_above_hull_meV_per_atom": 108, "band_gap_eV": 0.0, "band_gap_with_spin_orbit_eV": 0.0, "magnetic_order": "none"}, "notes_on_the_results": {"notes": ["With the coupling, any gap is under 0.05 eV.", "The remaining notes are on the crystal's structure and ground state.", "The ground state's bands, in r²SCAN, touch or overlap only slightly, and that functional can close a real gap."]}, "run_times": {"this_property": ["HSE06 single point with band energies, 9 runs (10 atoms): from 22 s (75 k-points, bands at 2 k-points) to 44 s (80 k-points, bands at 15 k-points) on 16 vCPUs (AMD EPYC), summing to 4.6 min.", "HSE06 single point, 2 runs (10 atoms): 38 s (75 k-points) and 68 s (80 k-points) on 16 vCPUs (AMD EPYC).", "HSE06+SOC single point with band energies (10 atoms, 75 k-points, bands at 3 k-points): 3.6 min on 16 vCPUs (AMD EPYC).", "Together these used 2.6 vCPU-hours."]}}